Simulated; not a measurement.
{"formula": "Zr3As", "space_group": "P4_2/n", "property": "electron–phonon coupling and superconductivity", "method": {"name": "Harmonic phonons and their coupling to the electrons by linear response in PBEsol, without spin–orbit coupling, and then the isotropic Eliashberg equations, with an assumed μ* of 0.13, the conventional value (arXiv:cond-mat/9604124), which we take at the phonons' root mean square energy", "program": "dft", "known_error": "In our tests on 33 superconductors, which were without spin–orbit coupling, it missed the measured transition temperatures by a factor of about two on average, and 19 values of λ that are inferred from experiment by a factor of 1.4."}, "notes": ["The mesh of phonons stands for a supercell 15 Å wide. The electrons' smearing of 0.4 eV, with which the phonons were calculated, can hide a weak charge-density wave. For the sums over the Fermi surface, the phonons and their coupling were interpolated onto a much denser mesh.", "With an eighth of the points on the mesh for the Fermi surface, λ comes out within 1%, and the transition within 0.1 K. The full mesh's density of states is within 3% of the converged one. The phonons' own mesh wasn't refined. At q = (0.5, 0, 0), q = (0.5, 0, 0.5), q = (0.5, 0.5, 0) and q = (0.5, 0.5, 0.5) in the reciprocal axes of the cell that is given, where a distortion would double the primitive cell, the phonons are merely interpolated, so an instability there could be missed.", "Our own script gets the gap at 0 K, which is Δ and not 2Δ, from the isotropic transition by Mitrović's fit, the coherence length from that gap, and the penetration depth from λ and the plasma energy, as means over directions for a crystal without defects.", "It's in PBEsol since the DFT code's linear response in r²SCAN, as we've set it up, could have outlasted the time that we give a run."], "caution": "Some of these results are doubtful; see the notes after them.", "values": {"electron_phonon_coupling_lambda": 0.48, "lambda_by_the_element_that_moves": {"Zr": 0.38, "As": 0.09}, "three_lowest_branches_share_of_lambda_percent": 6, "most_strongly_coupled_share_of_the_zone_that_gives_half_of_lambda_percent": 49, "superconducting_temperature_K": 0.93, "superconducting_temperature_at_other_mu_star_K": {"0.10": 1.7, "0.16": 0.44}, "superconducting_temperature_anisotropic_K": 1.0, "superconducting_temperature_by_mcmillans_formula_K": 1.0, "superconducting_temperature_by_allen_and_dynes_formula_K": 1.1, "superconducting_gap_meV": 0.14, "gap_spread_percent": 31, "london_penetration_depth_nm": 150, "coherence_length_nm": 150, "sommerfeld_coefficient_with_phonon_enhancement_mJ_per_K2_per_mol_of_formula_units": 13, "states_of_both_spins_at_fermi_level_per_eV_per_atom": 0.91, "plasma_energy_eV": 1.6, "root_mean_square_fermi_speed_1e6_m_per_s": 0.15, "coupling_weighted_logarithmic_mean_phonon_energy_meV": 16, "coupling_weighted_root_mean_square_phonon_energy_meV": 18, "lambda_times_mean_square_phonon_energy_meV2": 150, "phonon_energy_below_which_half_of_lambda_lies_meV": 16, "highest_phonon_energy_meV": 32}, "structure": {"origin_choice": 2, "cell": {"a": 11.022, "c": 5.471}, "sites": [["Zr", "8g", 0.0347, 0.5689, 0.2385], ["Zr", "8g", 0.1107, 0.2234, 0.0337], ["Zr", "8g", 0.1445, 0.6667, 0.7124], ["As", "8g", 0.0443, 0.2096, 0.5388]], "relaxed_in": "r²SCAN", "starting_structure": "a calculated one from the Materials Project"}, "ground_state": {"method": "r²SCAN", "program": "dft", "energy_above_hull_meV_per_atom": 0, "magnetic_order": "none"}, "notes_on_the_results": {"notes": ["The values aren't for the structure given, but for the one to which it relaxes again in PBEsol, where its volume is 3.4% smaller.", "The density of states is averaged over much less than 0.1 eV, and a mean over that range differs from it.", "The anisotropic transition temperature is from equations that let the gap vary over the Fermi surface, and follow the density of states away from the Fermi level. At a quarter of that temperature, the middle 90% of the states at the Fermi level have gaps of 0.13 to 0.18 meV, a spread of 31% of their mean."]}, "run_times": {"this_property": ["PBEsol single point (32 atoms, 12 k-points): 16 s on 4 vCPUs (Intel Xeon).", "PBEsol single point (32 atoms, 160 k-points): 19 s on 16 vCPUs (Intel Xeon).", "PBEsol relaxation (32 atoms, 72 k-points, 6 steps): 37 s on 16 vCPUs (Intel Xeon).", "PBEsol DFPT electron–phonon coupling with its ground state, Boltzmann resistivity and Eliashberg equations (32 atoms, 32 k-points, 4-point q-mesh, 864-point fine k- and q-mesh): 3.3 h on 60 vCPUs (Intel Xeon).", "Together these used 196 vCPU-hours."]}}